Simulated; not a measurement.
{"formula": "CsNaLaF5", "space_group": "C2/c", "property": "spin–orbit splittings at the band edges", "method": {"name": "r²SCAN with spin–orbit coupling", "program": "dft", "known_error": "In our tests on 11 semiconductors with no atom heavier than tellurium, r²SCAN's split-off energies were typically 5% under the measured ones (in Carrier and Wei, arXiv:cond-mat/0403409), while its gaps are usually too narrow, and its spin splittings have had only one test against measurement (Sakano et al., arXiv:1205.3005)."}, "notes": ["The bands, and so the gap, were made self-consistent with spin–orbit coupling, with no atom moved.", "The crystal has an inversion, which with time reversal keeps every level twofold, so no band's spins are split.", "Coordinates of k are in the reciprocal axes of the conventional cell.", "The remaining notes are on the crystal's structure and ground state.", "The gap of a halide in r²SCAN is typically 25 to 35% too narrow, by our tests."], "values": {"r²SCAN_gap_without_the_coupling_eV": 6.8, "r²SCAN_gap_with_the_coupling_eV": 6.77, "valence_top_at": "zone-boundary point k = (0, 1, 0)", "conduction_bottom_at": "Γ", "valence_spin_splitting_meV": 0, "valence_spin_splitting_coefficient_α_eV_Å": 0, "conduction_spin_splitting_meV": 0, "conduction_spin_splitting_coefficient_α_eV_Å": 0}, "structure": {"cell": {"a": 8.067, "b": 11.132, "c": 8.938, "beta": 112.83}, "sites": [["Cs", "4e", 0, 0.3354, 0.25], ["Na", "4e", 0, 0.6855, 0.25], ["La", "4a", 0, 0, 0], ["F", "4e", 0, 0.0677, 0.25], ["F", "8f", 0.091, 0.1919, 0.6012], ["F", "8f", 0.2021, 0.4416, 0.9073]], "relaxed_in": "r²SCAN", "starting_structure": "a calculated one from the Alexandria database"}, "ground_state": {"method": "r²SCAN", "program": "dft", "energy_above_hull_meV_per_atom": 109, "magnetic_order": "none"}, "notes_on_the_results": {"notes": ["Without the coupling, neither edge is a threefold level that lies clear of the other bands, so no split-off energy is given."]}, "run_times": {"this_property": ["r²SCAN+SOC single point with band energies (16 atoms, 30 k-points, with a search for the band edges over many further k-points): 48 s on 16 vCPUs (Intel Xeon)."]}}